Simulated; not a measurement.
{"formula": "YInS3", "space_group": "P2_1/m", "property": "phonon spectrum", "method": {"name": "harmonic phonons by finite displacements in r²SCAN+rVV10", "program": "The DFT code for the forces and phonopy 4.13 for the interpolation, with our own scripts for the force constants and sums", "known_error": "In our tests of r²SCAN on insulators without moments, the highest optical frequency at Γ, without any longitudinal shift, was typically 1.3% from the measured one (91 crystals) and the entropy at 298 K 1.2% (62), with nine in ten within about 6 and 4%, but one soft polar mode was 30% too low."}, "notes": ["The force constants are from frozen waves at 8 distinct wavevectors, on a superlattice that is at least 8 Å across.", "The LO–TO splitting is from Born charges and ε∞ found by perturbation theory with r²SCAN.", "The optical frequencies at Γ are without the shift of the longitudinal modes.", "On a superlattice under 10 Å across the displacements may be off by 5% or more, since it has few of the long waves on which they rest.", "The sums over the modes are given whether or not the crystal survives to each temperature, and leave out anharmonicity and thermal expansion.", "An instability between the calculated wavevectors could be missed, as could a weak one to a uniform strain.", "The Debye temperature is that of a Debye spectrum with the same mean frequency, and can lie far from the usual one, which rests on the sound waves.", "The dispersion's lines are in the reciprocal axes of the conventional cell, and run from Γ up to the wave that doubles the primitive cell. A point with * is interpolated, which is least sure for the lowest branches, and can make a real mode imaginary. At ζ = 0 the longitudinal modes have their shift for that direction. On a superlattice under 10 Å across, a low mode with * can be off by half or more, as one was in our test of HfVGe.", "Wavevectors q are in the reciprocal axes of the conventional cell.", "The remaining notes are on the crystal's structure and ground state.", "The gap in r²SCAN+rVV10 is typically 20 to 30% too narrow, by our tests."], "structure": {"cell": {"a": 6.703, "b": 4.049, "c": 10.337, "beta": 103.45}, "sites": [["Y", "2e", 0.0178, 0.25, 0.334], ["In", "2e", 0.479, 0.25, 0.8231], ["S", "2e", 0.2149, 0.25, 0.5923], ["S", "2e", 0.6863, 0.25, 0.107], ["S", "2e", 0.8098, 0.25, 0.7706]], "relaxed_in": "r²SCAN+rVV10", "starting_structure": "a calculated one from the Alexandria database"}, "values": {"has_imaginary_modes": false, "highest_frequency_cm-1": 409, "optical_frequencies_at_gamma_cm-1": [38, 60, 62, 67, 70, 77, 93, 127, 135, 156, 174, 188, 193, 198, 230, 231, 234, 236, 259, 269, 272, 287, 303, 317, 324, 371, 379], "highest_longitudinal_frequency_at_gamma_cm-1": 409, "frequencies_at_zone_boundary_cm-1": {"q = (1/2, 0, 1/2)": [29, 30, 46, 60, 61, 68, 70, 78, 80, 91, 124, 130, 147, 164, 186, 194, 198, 229, 232, 232, 245, 268, 282, 287, 290, 298, 302, 325, 383, 407], "q = (0, 0, 1/2)": [31, 32, 36, 41, 55, 75, 75, 77, 80, 95, 120, 127, 165, 165, 193, 197, 227, 229, 232, 236, 254, 260, 274, 275, 287, 302, 316, 352, 379, 384], "q = (1/2, 0, 0)": [42, 44, 46, 50, 65, 70, 70, 77, 84, 100, 116, 121, 156, 160, 194, 198, 218, 230, 232, 233, 239, 260, 279, 284, 287, 302, 303, 325, 395, 398], "q = (0, 1/2, 1/2)": [49, 49, 68, 68, 89, 89, 99, 99, 113, 113, 136, 136, 175, 175, 204, 204, 226, 226, 238, 238, 260, 260, 266, 266, 294, 294, 339, 339, 366, 366], "q = (1/2, 1/2, 0)": [50, 50, 64, 64, 77, 77, 91, 91, 123, 123, 133, 133, 184, 184, 206, 206, 225, 225, 236, 236, 255, 255, 269, 269, 294, 294, 335, 335, 362, 362], "q = (0, 1/2, 0)": [51, 51, 70, 70, 89, 89, 92, 92, 113, 113, 141, 141, 176, 176, 199, 199, 226, 226, 243, 243, 262, 262, 268, 268, 292, 292, 338, 338, 366, 366], "q = (1/2, 1/2, 1/2)": [51, 51, 64, 64, 69, 69, 96, 96, 112, 112, 141, 141, 187, 187, 200, 200, 226, 226, 240, 240, 264, 264, 268, 268, 288, 288, 335, 335, 362, 362]}, "dispersion_cm-1": {"(ζ, 0, 0)": {"ζ = 0": [0, 0, 0, 38, 60, 62, 67, 77, 82, 93, 131, 135, 157, 174, 193, 198, 199, 230, 231, 234, 259, 264, 272, 277, 287, 303, 317, 327, 379, 402], "ζ = 1/4*": [22, 26, 46, 59, 59, 62, 66, 75, 80, 94, 123, 133, 156, 165, 194, 198, 207, 231, 232, 233, 252, 263, 272, 283, 287, 302, 309, 325, 387, 401], "ζ = 1/2": [42, 44, 46, 50, 65, 70, 70, 77, 84, 100, 116, 121, 156, 160, 194, 198, 218, 230, 232, 233, 239, 260, 279, 284, 287, 302, 303, 325, 395, 398]}, "(0, ζ, 0)": {"ζ = 0": [0, 0, 0, 38, 60, 62, 68, 70, 77, 93, 127, 135, 156, 174, 188, 198, 201, 231, 234, 236, 259, 268, 269, 272, 303, 317, 324, 341, 371, 379], "ζ = 1/4*": [32, 44, 51, 58, 72, 81, 87, 91, 108, 109, 137, 149, 162, 167, 194, 200, 212, 217, 226, 247, 249, 258, 266, 290, 291, 312, 333, 339, 368, 370], "ζ = 1/2": [51, 51, 70, 70, 89, 89, 92, 92, 113, 113, 141, 141, 176, 176, 199, 199, 226, 226, 243, 243, 262, 262, 268, 268, 292, 292, 338, 338, 366, 366]}, "(0, 0, ζ)": {"ζ = 0": [0, 0, 0, 38, 60, 62, 67, 77, 93, 94, 129, 135, 157, 174, 193, 198, 230, 231, 234, 234, 247, 259, 272, 278, 287, 303, 317, 352, 379, 383], "ζ = 1/4*": [17, 20, 34, 39, 53, 69, 71, 76, 87, 96, 125, 132, 159, 172, 193, 198, 229, 229, 231, 236, 251, 259, 273, 277, 287, 303, 316, 352, 379, 383], "ζ = 1/2": [31, 32, 36, 41, 55, 75, 75, 77, 80, 95, 120, 127, 165, 165, 193, 197, 227, 229, 232, 236, 254, 260, 274, 275, 287, 302, 316, 352, 379, 384]}}, "density_of_states": {"bin_width_cm-1": 25, "percent_of_modes": [0, 6, 11, 12, 5, 6, 5, 6, 8, 10, 9, 7, 4, 5, 4, 2, 0]}, "mean_frequency_cm-1": 190, "mean_frequency_by_element_cm-1": {"Y": 145, "In": 117, "S": 230}, "debye_temperature_of_the_mean_frequency_K": 365, "widest_gap_cm-1": 0, "zero_point_energy_meV_per_atom": 35.4, "vibrational_free_energy_meV_per_atom": {"50 K": 35, "100 K": 30, "200 K": 11, "298 K": -18, "600 K": -149, "1000 K": -383}, "vibrational_entropy_J_per_K_mol_atoms": {"50 K": 4.5, "100 K": 11.8, "200 K": 24.1, "298 K": 32.9, "600 K": 49.5, "1000 K": 62.1}, "isochoric_heat_capacity_J_per_K_mol_atoms": {"50 K": 7.2, "100 K": 14.3, "200 K": 20.8, "298 K": 22.9, "600 K": 24.4, "1000 K": 24.7}, "isochoric_specific_heat_at_298_K_J_per_g_K": 0.382, "mean_on_site_force_constant_N_per_m": {"Y": 138, "In": 148, "S": 116}, "rms_displacement_along_one_axis_at_298_K_Å": {"Y": 0.107, "In": 0.128, "S": 0.123}, "rms_displacement_along_one_axis_at_0_K_Å": {"Y": 0.042, "In": 0.044, "S": 0.056}, "rms_displacement_by_axis_at_298_K_Å": {"Y": {"a": 0.117, "b": 0.096, "c": 0.107}, "In": {"a": 0.114, "b": 0.11, "c": 0.152}, "S": {"a": 0.124, "b": 0.106, "c": 0.131}}}, "ground_state": {"method": "r²SCAN+rVV10", "program": "dft", "energy_above_hull_meV_per_atom": 81, "magnetic_order": "none"}, "notes_on_the_results": {"notes": ["The zone's boundary is listed only where a wave doubles the cell. The softest mode there has 36% of its kinetic energy on Y, 33% on In and 32% on S, and moves the atoms mostly along b.", "The spectrum has no gap wider than 6 cm⁻¹."]}, "run_times": {"this_property": ["r²SCAN+rVV10 single point (10 atoms, 96 k-points): 16 s on 4 vCPUs (AMD EPYC).", "r²SCAN+rVV10 single point, 82 runs: from 8 s (10 atoms, 96 k-points) to 20 s (20 atoms, 48 k-points) on 16 vCPUs, summing to 19 min.", "r²SCAN DFPT permittivity and Born charges with their ground state (10 atoms, 60 k-points, further k-points of its own for the field's response): 22 s on 16 vCPUs (AMD EPYC).", "phonopy, phonon spectrum and thermal properties from given force constants (10 atoms): 3 s on 4 vCPUs (AMD EPYC).", "phonopy, phonon density of states from given force constants (10 atoms): 2 s on 4 vCPUs (AMD EPYC).", "phonopy, phonon dispersion from given force constants (10 atoms): 2 s on 4 vCPUs (AMD EPYC).", "Together these used 5.1 vCPU-hours."]}}